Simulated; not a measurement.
{"property": "adsorption energy", "adsorbate": "PO(OMe)3", "adsorbate_name": "trimethyl phosphate", "adsorbate_formula": "C3H9O4P", "surface": "bare Cu(111)", "series": ["Adsorption of compounds of P on bare Cu(111), changing the ligands", "Adsorption of PO(OMe)3 on the metals, nitrides and oxides that meet in selective deposition, changing the surface"], "definition": "The energy of the slab with one adsorbate, less those of the relaxed clean slab and the free adsorbate, so that a negative one means binding. It has no zero-point, thermal or spin–orbit term.", "method": "Plane-wave PAW DFT, with a dipole correction and Gaussian smearing of 0.2 eV, extrapolated to none. r²SCAN+rVV10 relaxed the slabs at a cutoff of 570 eV with a shifted 2×2 mesh, and their energies are single points with a shifted 4×4 mesh. rev-vdW-DF2 and vdW-DF2 each relaxed the lowest structure and its references again, with no search of its own (so a looser form may be lower in it) and with the slab scaled to its own lattice, at 510 eV (570 for vdW-DF2). The free adsorbate is in a box, at Γ with 0.01 eV of smearing, relaxed from a conformer that the learned potential OrbMol chose. The DFT code's cutoffs are the middle of a smooth edge, and its single points have its search for lower electronic states. The slab's runs have no spin.", "slab": "The slab was cut from the bulk crystal, with 4 atomic layers. The lowest 2 are held at the bulk's places. Its cell has 64 Cu, and one adsorbate on one side, which is 1.14 per nm².", "search": "The learned potential PET-MAD with D3 and another learned potential proposed poses from 240 starts and 48 further moves. DFT took a few steps in 10 trials, and went on to relax 4. The search was for the whole molecule, and didn't look for its reactions, whose products may lie much lower. Starts were put in contact, so a barrier may lie between the gas and a structure here.", "known_errors": "Against 16 measured energies of NH₃ and small organic molecules on Cu, Ag, Au and Pt, r²SCAN+rVV10 failed our check. It missed them by 0.22 eV on average (31% of their mean), always binding too strongly, and changes between like cases by 0.22 eV (42%). The other methods' errors in the energies were 11% in rev-vdW-DF2, 34% in vdW-DF2 and 55% in RPBE (4 cases). None of those adsorbates had P. Against the RPA on its own structures, on Cu, Ru, Mo and TiN, r²SCAN+rVV10 bound molecules more strongly by 0.42 eV on average (44%, in 38 cases), and atoms and radicals by 0.45 eV (12%, in 17). rev-vdW-DF2 did so by 21% and 13%. In 70 random cases, two searches that were at least as thorough as this one differed by over 0.05 eV in five (by up to 1.2 eV, or about 50%), and in a sixth only one of them found a minimum with the molecule whole. So a lower structure is missed in a few per cent or more. In 25 cases, 1.3 to 2 times the area moved the energy by 0.02 eV on average (1%), and 0.19 at most. On ten metallic faces two more held layers moved CO's and O's energies by 0.06 eV on average (2%), and by 0.13 at most.", "adsorption_energy_eV": {"r²SCAN+rVV10": -1.06, "rev-vdW-DF2": -0.77, "vdW-DF2": -0.64}, "agreement": "The 3 functionals agree on the sign. They span 0.42 eV, or 40% of r²SCAN+rVV10's value.", "log10_of_the_desorption_rate_per_s": {"about": "Only an estimate, which takes the binding energy for the barrier. Its prefactor of 1e16 per second is assumed, and could be off by two or three powers of ten. Each 0.1 eV of error in the energy is about another, and r²SCAN+rVV10 mostly binds too strongly, so the true rate is probably higher, and may lie outside the range. A reaction may come first.", "150 °C": {"r²SCAN+rVV10": 3, "range_over_the_functionals": [3, 8]}, "300 °C": {"r²SCAN+rVV10": 7, "range_over_the_functionals": [7, 10]}}, "in_r²SCAN+rVV10": {"geometry": {"about": "A bond here is a distance within 0.4 Å of the sum of two covalent radii, or 0.3 Å with H.", "binding": "1 of its O is bonded to 1 Cu of the surface.", "bonds_to_the_surface": {"adsorbate O (which had bonds to 1 P) to surface Cu": {"ang": [2.08], "bond_index_ICOBI": [0.12]}}, "height_of_its_lowest_O_over_the_outermost_Cu_ang": 2.17, "its_most_changed_bonds_free_and_adsorbed_ang": {"C–O": [[1.439, 1.453], [1.439, 1.453], [1.439, 1.448]], "P–O": [[1.463, 1.476], [1.579, 1.566], [1.579, 1.567], [1.58, 1.582]]}, "largest_move_in_the_slab_but_for_H_ang": {"Cu": 0.1}, "shortest_distance_to_its_periodic_images_ang": 4.69}, "parts_of_the_energy_eV": {"straining_the_slab": 0.05, "straining_the_adsorbate": 0.14, "between_its_periodic_images_without_the_slab": -0.01, "joining_the_two_in_those_shapes": -1.24}, "rVV10's_term_within_the_whole_eV": -0.55, "bader_charges_e": {"net_on_the_adsorbate's_atoms": -0.03, "at_its_closest_bonds_before_and_after": {"adsorbate O (which had bonds to 1 P)": [-1.53, -1.52], "surface Cu": [-0.03, 0.19]}}, "dipole_of_the_free_adsorbate_debye": 1.03, "work_function_clean_and_covered_eV": [4.93, 3.48], "d_band_centre_of_the_clean_site_from_the_fermi_level_eV": {"Cu": -2.6}, "other_relaxed_structures": [{"binding": "1 of its O is bonded to 1 Cu of the surface.", "closest_bonds": ["adsorbate O (which had bonds to 1 P) to surface Cu, 2.02 Å"], "energy_from_the_same_zero_eV": -1.03}, {"binding": "Its O is near enough to the surface's Cu for a long or partial bond.", "closest_bonds": ["adsorbate O (which had bonds to 1 C and 1 P) to surface Cu, 2.56 Å"], "energy_from_the_same_zero_eV": -0.9}], "structure": {"about": "In Å, from the slab's nearest atom, with z along the outward normal.", "cell_ang": [[10.07, 0.0, 0.0], [-5.035, 8.721, 0.0], [0.0, 0.0, 27.0]], "adsorbate": ["P -1.03 0.01 3.12", "O 0.02 0.01 2.08", "C -3.66 0.04 3.20", "O -2.45 -0.03 2.42", "H -3.87 1.07 3.46", "H -4.45 -0.34 2.55", "H -3.57 -0.58 4.09", "C -0.91 2.54 3.52", "O -1.02 1.22 4.11", "H -0.95 3.24 4.35", "H -1.74 2.72 2.83", "H 0.03 2.63 2.98", "C -0.86 -2.52 3.57", "O -0.98 -1.18 4.13", "H -0.85 -3.20 4.41", "H -1.71 -2.73 2.92", "H 0.06 -2.60 2.99"], "nearest_atoms_of_the_slab": ["Cu 0.00 0.00 0.00", "Cu -2.55 0.00 -0.08", "Cu -5.06 0.00 -0.11", "Cu -1.28 2.21 -0.13", "Cu -1.28 -2.21 -0.12", "Cu -3.80 -2.19 -0.10", "Cu 2.53 0.00 -0.11", "Cu 1.26 2.20 -0.11", "Cu 1.26 -2.20 -0.11", "Cu -2.53 4.36 -0.08", "Cu -2.53 -4.36 -0.08", "Cu -0.01 4.37 -0.09", "Cu -0.01 -4.36 -0.09", "Cu -3.79 2.19 -0.10", "Cu -6.30 -2.18 -0.09"]}}, "as_the_other_functionals_relaxed_it": {"rev-vdW-DF2": {"lattice_longer_by_percent": 1.3, "bond_from_its_O_to_Cu_ang": 2.13}, "vdW-DF2": {"lattice_longer_by_percent": 5.4, "bond_from_its_O_to_Cu_ang": 2.26}}, "orbital_levels_from_the_vacuum_eV": {"about": "An empty level within 1.2 eV of the vacuum is left out.", "r²SCAN+rVV10": {"free_adsorbate": {"highest_filled": -7.07}}}, "runs_below": "They are those on the slab with its adsorbate, and any that ran out of memory. The references' had like inputs, and are left out with their warnings. The first steps were stopped after six on purpose, which the DFT code can call a failure.", "run_times": ["relaxations with a learned potential, and not DFT (81 atoms): 31 s on one shared H100.", "search for poses with the learned potential PET-MAD-S 1.6.0 and D3 (81 atoms): 1,282 s on 16 vCPUs (AMD EPYC).", "r²SCAN+rVV10 first steps from several poses in the DFT code, 3 runs (81 atoms): 458 to 994 s each on 8 vCPUs (AMD EPYC).", "r²SCAN+rVV10 relaxation, 3 runs (81 atoms): 177 to 764 s each on 8 vCPUs (AMD EPYC).", "r²SCAN+rVV10 single point, 3 runs (81 atoms): 211 to 910 s each on 16 vCPUs (AMD EPYC).", "rev-vdW-DF2 relaxation (81 atoms): 268 s on 8 vCPUs (AMD EPYC).", "rev-vdW-DF2 single point (81 atoms): 167 s on 16 vCPUs (AMD EPYC).", "vdW-DF2 relaxation (81 atoms): 696 s on 8 vCPUs (AMD EPYC).", "vdW-DF2 single point (81 atoms): 117 s on 16 vCPUs (AMD EPYC)."]}